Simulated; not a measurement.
{"formula": "TlGdTe2", "space_group": "R-3m", "property": "band gap", "method": {"name": "HSE06, without phonons or spin–orbit coupling, but for the values that name the coupling", "program": "dft"}, "notes": ["Whether the gap is direct is judged in the zone of the magnetic cell, which is twice as large as the crystal's primitive cell and folds its bands.", "That is with the moments along c, and is only an estimate, since a magnet's band edges may be other states in the two methods.", "The remaining notes are on the crystal's structure and ground state.", "r²SCAN+rVV10 can choose the wrong magnetic order, or give one to a crystal that really has none."], "values": {"band_gap_eV": 0.99, "gap_type": "direct", "least_direct_gap_eV": 0.99, "band_gap_with_spin_orbit_eV": 0.88}, "structure": {"cell": {"a": 4.447, "c": 24.242}, "sites": [["Tl", "3a", 0, 0, 0], ["Gd", "3b", 0, 0, 0.5], ["Te", "6c", 0, 0, 0.2392]], "relaxed_in": "r²SCAN+rVV10", "starting_structure": "a calculated one from the Materials Project"}, "ground_state": {"method": "r²SCAN+rVV10", "program": "dft", "energy_above_hull_meV_per_atom": 0, "band_gap_eV": 0.84, "band_gap_with_spin_orbit_eV": 0.73, "magnetic_order": "antiferromagnetic"}, "notes_on_the_results": {"notes": ["The gap with spin–orbit coupling is HSE06's, less the 0.11 eV that the coupling takes from the gap in r²SCAN+rVV10 on this structure."], "on_the_method": {"known_error": "In our tests on 27 semiconductors to which it gave under 1 eV, HSE06 missed the measured gap by 0.2 eV on average."}}, "run_times": {"this_property": ["HSE06 single point with band energies (8 atoms, 30 k-points, bands at 6 k-points, spin-polarised): 42 s on 16 vCPUs (AMD EPYC).", "PBEsol+U single point, 2 runs (8 atoms, 12 k-points, spin-polarised): 7 to 8 s each on 4 vCPUs (AMD EPYC).", "PBEsol+U search for the lowest filling of the orbitals (8 atoms, 12 k-points, spin-polarised, light settings): 4 s on 4 vCPUs (AMD EPYC).", "HSE06 single point with band energies (8 atoms, 30 k-points, bands at 6 k-points, spin-polarised): 3.4 min on 16 vCPUs (AMD EPYC).", "Together these used 67 vCPU-minutes."]}}